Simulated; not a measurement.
{"formula": "In8GaSn5", "space_group": "I-4", "property": "relaxed structure and formation energy", "method": {"name": "r²SCAN", "program": "dft", "known_error": "On alloys and other crystals with few anions or none in our tests, it missed measured formation enthalpies by 0.05 eV per atom and volumes by 1.5% on average. Its competing phases and elements may have used any of our builds. Put on one zero, their energies agreed within 0.13 meV per atom in nine of ten, but about one magnetic run in fifty ended in another state."}, "notes": ["DFT took every step of the relaxation. No distortion of lower symmetry was looked for, except any that an order of spins or orbitals brings, so the crystal may be unstable against one.", "The values with spin–orbit coupling rest on a further run, with no atom moved. All the others leave it out.", "The hull is built from a list of measured and predicted phases of these elements, in the same method. Most of those were relaxed by a learned potential and then loosely by DFT, which in a few left the potential's cell as it was.", "The states at the Fermi level are averaged over about 0.1 eV.", "A label such as In1 counts that element's sites, in the structure's order.", "The formation energy is relative to tetragonal In, α-Ga and grey Sn.", "Our list of phases has no other structure of this formula, so none was compared.", "r²SCAN puts grey tin, the reference for Sn, about 0.1 eV per atom too far below white tin, the metal (against the real difference in Mehl et al., arXiv:2010.07168). So a metal's formation energy can be about 0.1 eV too high for each Sn atom, as our fit to measured intermetallics also finds, with a wide scatter. That changes its energy above the hull only where elemental Sn is a competing phase."], "caution": "Some of these results are doubtful; see the notes after them.", "structure": {"cell": {"a": 9.577, "c": 8.36}, "sites": [["In", "8g", -0.0007, 0.1643, 0.3002], ["In", "8g", 0.1085, 0.2955, 0.9638], ["Ga", "2a", 0, 0, 0], ["Sn", "2c", 0, 0.5, 0.25], ["Sn", "8g", 0.1147, 0.3089, 0.5964]], "relaxed_in": "r²SCAN", "before_relaxation": {"source": "a calculated one from the Alexandria database", "space_group": "I-4", "cell": {"a": 9.239, "c": 9.073}, "sites": [["In", "8g", 0.0546, 0.1639, 0.3163], ["In", "8g", 0.1041, 0.2977, 0.9857], ["Ga", "2a", 0, 0, 0], ["Sn", "2c", 0, 0.5, 0.25], ["Sn", "8g", 0.1045, 0.2973, 0.6418]]}}, "values": {"formation_energy_eV_per_atom": 0.107, "energy_above_hull_meV_per_atom": 107, "cohesive_energy_eV_per_atom": 2.63, "band_gap_eV": 0.0, "states_at_fermi_level_per_eV_per_atom": 0.55, "unenhanced_sommerfeld_coefficient_mJ_per_K2_per_mol_of_atoms": 1.29, "density_g_per_cm3": 6.85, "volume_Å3_per_atom": 27.38, "magnetic_order": "none", "formation_energy_with_spin_orbit_eV_per_atom": 0.106, "band_gap_with_spin_orbit_eV": 0.0, "states_at_fermi_level_with_spin_orbit_per_eV_per_atom": 0.54, "dimensions_of_bonding": 3, "is_polar": false, "nearest_neighbours_Å": {"In–Ga": 2.96, "In–Sn": 3.04}, "neighbours": {"In1": "1 Ga at 2.96 Å, 3 Sn (1 at 3.04, 1 at 3.11 and 1 at 3.24 Å) and 4 In at 3.15 to 3.62 Å", "In2": "1 Ga at 3.03 Å, 5 Sn at 3.04 to 3.26 Å and 3 In (1 at 3.25, 1 at 3.53 and 1 at 3.62 Å)", "Ga": "8 In (4 at 2.96 and 4 at 3.03 Å)", "Sn1": "8 In (4 at 3.24 and 4 at 3.26 Å) and 4 Sn at 3.60 Å [distorted cuboctahedron]", "Sn2": "6 In at 3.04 to 3.20 Å and 1 Sn at 3.60 Å"}, "lowest_mixture_of_other_formulas": [{"formula": "In", "share_of_atoms": 0.571}, {"formula": "Sn", "share_of_atoms": 0.357}, {"formula": "Ga", "share_of_atoms": 0.071}], "energy_above_that_mixture_meV_per_atom": 107}, "notes_on_the_results": {"notes": ["The crystal's relaxation moved far from the starting structure.", "No lower state came from starting with parallel or opposed spins."]}, "run_times": {"relaxation_and_ground_state": ["The learned potential PET-MAD, first guess at the structure, which DFT may not use (14 atoms): 12 s on 4 vCPUs (Intel Xeon).", "r²SCAN single point, 4 runs (14 atoms): from 19 s to 33 s (both of those: 3×3×3 k-mesh, spin-polarised) on 4 vCPUs (Intel Xeon), summing to 98 s.", "r²SCAN single point, 17 runs: from 7 s (14 atoms, 96 k-points, spin-polarised, light settings) to 49 s (28 atoms, 48 k-points, spin-polarised, light settings) on 16 vCPUs, summing to 5.0 min.", "r²SCAN relaxation, 4 runs (14 atoms): from 9 s (45 k-points, 7 steps) to 81 s (256 k-points, 7 steps) on 16 vCPUs, summing to 2.9 min.", "r²SCAN single point with band energies (14 atoms, 108 k-points, bands at 87 k-points): 13 s on 16 vCPUs (AMD EPYC).", "r²SCAN single point with density of states (14 atoms, 45 k-points, 360-point k-mesh for the density of states): 13 s on 16 vCPUs (AMD EPYC).", "r²SCAN+SOC single point with density of states (14 atoms, 45 k-points, 360-point k-mesh for the density of states): 30 s on 16 vCPUs (AMD EPYC).", "Together these used 2.5 vCPU-hours."]}}